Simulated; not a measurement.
{"formula": "HfTiNb4", "space_group": "P-1", "property": "relaxed structure and formation energy", "method": {"name": "r²SCAN", "program": "dft", "known_error": "On alloys and other crystals with few anions or none in our tests, it missed measured formation enthalpies by 0.05 eV per atom and volumes by 1.5% on average. Its competing phases and elements may have used any of our builds. Put on one zero, their energies agreed within 0.13 meV per atom in nine of ten, but about one magnetic run in fifty ended in another state."}, "notes": ["The values with spin–orbit coupling rest on a further run, with no atom moved. All the others leave it out.", "The hull is built from a list of measured and predicted phases of these elements, in the same method. Most of those were relaxed by a learned potential and then loosely by DFT, which in a few left the potential's cell as it was.", "In our tests the cohesive energies of 22 transition metals missed by 0.4 eV per atom on average, and a compound carries its elements' errors in proportion.", "The states at the Fermi level are averaged over about 0.1 eV.", "A label such as Nb1 counts that element's sites, in the structure's order.", "The formation energy is relative to hcp Hf, ω-Ti (lower in r²SCAN than its usual form) and bcc Nb.", "Our list of phases has no other structure of this formula, so none was compared."], "values": {"formation_energy_eV_per_atom": 0.06, "energy_above_hull_meV_per_atom": 65, "cohesive_energy_eV_per_atom": 6.07, "band_gap_eV": 0.0, "states_at_fermi_level_per_eV_per_atom": 1.32, "unenhanced_sommerfeld_coefficient_mJ_per_K2_per_mol_of_atoms": 3.11, "density_g_per_cm3": 8.91, "volume_Å3_per_atom": 18.57, "magnetic_order": "none", "formation_energy_with_spin_orbit_eV_per_atom": 0.058, "band_gap_with_spin_orbit_eV": 0.0, "states_at_fermi_level_with_spin_orbit_per_eV_per_atom": 1.33, "dimensions_of_bonding": 3, "is_polar": false, "nearest_neighbours_Å": {"Nb–Nb": 2.54, "Ti–Nb": 2.8, "Hf–Nb": 2.84}, "neighbours": {"Hf": "10 Nb at 2.84 to 3.23 Å, 2 Hf at 3.35 Å and 2 Ti at 3.36 Å", "Ti": "10 Nb at 2.80 to 3.24 Å, 2 Ti at 3.35 Å and 2 Hf at 3.36 Å", "Nb1": "9 Nb at 2.54 to 3.48 Å, 2 Hf at 2.84 and 2.99 Å and 3 Ti (1 at 2.95, 1 at 2.98 and 1 at 3.24 Å)", "Nb2": "9 Nb at 2.62 to 3.48 Å, 2 Ti at 2.80 and 2.95 Å and 3 Hf (1 at 3.00, 1 at 3.02 and 1 at 3.23 Å)"}, "lowest_mixture_of_other_formulas": [{"formula": "Nb", "share_of_atoms": 0.667}, {"formula": "HfTi2", "space_group": "P6/mmm", "share_of_atoms": 0.25, "formation_energy_eV_per_atom": -0.017, "structure_is_from": "OQMD"}, {"formula": "Hf", "share_of_atoms": 0.083}], "energy_above_that_mixture_meV_per_atom": 65}, "structure": {"cell": {"a": 3.351, "b": 5.527, "c": 6.714, "alpha": 68.33, "beta": 88.18, "gamma": 75.13}, "sites": [["Hf", "1a", 0, 0, 0], ["Ti", "1b", 0, 0, 0.5], ["Nb", "2i", 0.3336, 0.3507, 0.6522], ["Nb", "2i", 0.3347, 0.3504, 0.1635]], "relaxed_in": "r²SCAN", "before_relaxation": {"source": "a calculated one from the Alexandria database", "space_group": "P-1", "cell": {"a": 3.351, "b": 5.521, "c": 6.711, "alpha": 70.08, "beta": 89.35, "gamma": 74.54}, "sites": [["Hf", "1a", 0, 0, 0], ["Ti", "1b", 0, 0, 0.5], ["Nb", "2i", 0.3313, 0.3494, 0.6543], ["Nb", "2i", 0.3331, 0.3503, 0.1652]]}}, "notes_on_the_results": {"notes": ["DFT reaches this structure both by itself and after a learned potential has taken the relaxation's first steps. No distortion of lower symmetry was looked for, except any that an order of spins or orbitals brings, so the crystal may be unstable against one.", "No lower state came from starting with parallel or opposed spins."]}, "run_times": {"relaxation_and_ground_state": ["The learned potential PET-MAD, first guess at the structure, which DFT may not use (6 atoms): 18 s on 4 vCPUs (AMD EPYC).", "r²SCAN single point, 6 runs (6 atoms): from 9 s (84 k-points, spin-polarised) to 17 s (336 k-points, light settings) on 4 vCPUs (AMD EPYC), summing to 69 s.", "r²SCAN single point, 17 runs: from 6 s (6 atoms, 324 k-points, spin-polarised, light settings) to 40 s (12 atoms, 162 k-points, spin-polarised, light settings) on 16 vCPUs, summing to 4.9 min.", "r²SCAN relaxation, 3 runs (6 atoms): from 9 s (140 k-points, 7 steps) to 29 s (945 k-points, 6 steps) on 16 vCPUs, summing to 58 s.", "r²SCAN single point with band energies (6 atoms, 420 k-points, bands at 1,090 k-points): 17 s on 16 vCPUs (Intel Xeon).", "r²SCAN single point with density of states (6 atoms, 180 k-points, 1,440-point k-mesh for the density of states): 9 s on 16 vCPUs (Intel Xeon).", "r²SCAN+SOC single point with density of states (6 atoms, 180 k-points, 1,440-point k-mesh for the density of states): 61 s on 16 vCPUs (Intel Xeon).", "Together these used 2.1 vCPU-hours."]}}